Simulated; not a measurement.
{"formula": "K2SrBr2Cl2", "space_group": "C2/m", "property": "spin–orbit splittings at the band edges", "method": {"name": "r²SCAN with spin–orbit coupling", "program": "dft", "known_error": "In our tests on 11 semiconductors with no atom heavier than tellurium, r²SCAN's split-off energies were typically 5% under the measured ones (in Carrier and Wei, arXiv:cond-mat/0403409), while its gaps are usually too narrow, and its spin splittings have had only one test against measurement (Sakano et al., arXiv:1205.3005)."}, "notes": ["The bands, and so the gap, were made self-consistent with spin–orbit coupling, with no atom moved.", "The crystal has an inversion, which with time reversal keeps every level twofold, so no band's spins are split.", "Coordinates of k are in the reciprocal axes of the conventional cell.", "The remaining notes are on the crystal's structure and ground state.", "The gap of a halide in r²SCAN+rVV10 is typically 25 to 35% too narrow, by our tests."], "values": {"r²SCAN_gap_without_the_coupling_eV": 5.19, "r²SCAN_gap_with_the_coupling_eV": 5.12, "valence_top_at": "Γ", "conduction_bottom_at": "Γ", "valence_spin_splitting_meV": 0, "valence_spin_splitting_coefficient_α_eV_Å": 0, "conduction_spin_splitting_meV": 0, "conduction_spin_splitting_coefficient_α_eV_Å": 0}, "structure": {"cell": {"a": 12.841, "b": 4.281, "c": 9.011, "beta": 117.59}, "sites": [["K", "4i", 0.3463, 0, 0.3167], ["Sr", "2a", 0, 0, 0], ["Br", "4i", 0.0756, 0, 0.367], ["Cl", "4i", 0.334, 0, 0.9364]], "relaxed_in": "r²SCAN+rVV10", "starting_structure": "a calculated one from the Alexandria database"}, "ground_state": {"method": "r²SCAN+rVV10", "program": "dft", "energy_above_hull_meV_per_atom": 50, "magnetic_order": "none"}, "notes_on_the_results": {"notes": ["Without the coupling, the valence edge at the zone-boundary point k = (1, 0, −0.5) has three levels within 315 meV. With it, the second pair of levels there lies 206 meV lower than the first, and the third 448 meV lower. The closest fit to one threefold level has a split-off energy of 276 meV. That doesn't count as a value, since levels so far apart may be unrelated, and fit by chance.", "Without the coupling, the conduction edge isn't a threefold level that lies clear of the other bands, so it gets no split-off energy."]}, "run_times": {"this_property": ["r²SCAN single point, 2 runs (7 atoms): 4 s (48 k-points) and 25 s (200 k-points) on 4 vCPUs (Intel Xeon).", "r²SCAN single point with band energies, 3 runs (7 atoms, 48 k-points): from 5 s (bands at 21 k-points) to 28 s (bands at 89 k-points) on 4 vCPUs (Intel Xeon), summing to 46 s.", "r²SCAN+SOC single point with band energies (7 atoms, 48 k-points, with a search for the band edges over many further k-points): 15 s on 16 vCPUs (Intel Xeon).", "Together these used 9.0 vCPU-minutes."]}}